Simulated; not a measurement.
{"formula": "BaZnTe2O7", "space_group": "Ama2", "property": "point defect", "of": {"defect": "N on O's site", "site": ["O", "4b", 0.25, 0.4841, 0.9669]}, "method": {"name": "DD-RSH-CAM supercell at one k-point, with the atoms held where r²SCAN left them after a search in PBEsol, and corrected for its size", "program": "VASP 6.6.1, with our DFT code for the band gap and the permittivities, and pydefect 0.10.1 for the correction", "known_error": "Four deep acceptors' levels were 0.4 to 1.2 eV deeper than measured."}, "notes": ["Only the nearest neighbours are listed, so longer bonds may be left out.", "In our tests on nine oxides of Zn, Cd or main-group metals, DD-RSH-CAM's gap was always wider than the measured one, by 0.7 eV on average. So this gap may be too wide, and levels may lie nearer one edge or both than is given.", "The remaining notes are on the crystal's structure and ground state.", "The gap of an oxide of Zn, Cd, In or tetravalent Sn in r²SCAN is often half the real one."], "caution": "Some of these results are doubtful; see the notes after them.", "structure": {"cell": {"a": 5.56, "b": 15.405, "c": 7.323}, "sites": [["Ba", "4b", 0.25, 0.2105, 0], ["Zn", "4b", 0.25, 0.1152, 0.4838], ["Te", "4b", 0.25, 0.4223, 0.7385], ["Te", "4b", 0.25, 0.4266, 0.2547], ["O", "4a", 0, 0, 0.1287], ["O", "4b", 0.25, 0.3654, 0.4985], ["O", "4b", 0.25, 0.4841, 0.9669], ["O", "8c", 0.006, 0.1443, 0.6894], ["O", "8c", 0.0061, 0.3442, 0.8092]], "relaxed_in": "r²SCAN", "starting_structure": "a measured one from the Crystallography Open Database"}, "values": {"host_band_gap_eV": 5.19, "stable_charges": [2, 1, 0, -1], "transition_levels": [{"charges": "+2/+1", "above_valence_band_eV": 1.78, "below_conduction_band_eV": 3.41}, {"charges": "+1/0", "above_valence_band_eV": 2.31, "below_conduction_band_eV": 2.88}, {"charges": "0/-1", "above_valence_band_eV": 2.87, "below_conduction_band_eV": 2.32}]}, "ground_state": {"method": "r²SCAN", "program": "our DFT code", "energy_above_hull_meV_per_atom": 0, "magnetic_order": "none"}, "notes_on_the_results": {"notes": ["Charges from +3 to −1 were calculated, in a supercell of 88 atoms whose images lie 10.2 Å apart. There, at one mean-value k-point, away from Γ, VASP relaxed 16 defect structures with PBEsol, and then, with r²SCAN, the best at each charge that the defect held. A relaxation stops, often at its first step in the second functional, once it is predicted to gain under 4 meV more in the first or 8 meV in the second, and that gain is counted. One that runs out of steps may have up to 50 meV left. The size correction (after Kumagai and Oba) uses a static permittivity of 9.3 to 19.0 by axis. Of three sites it is on the one that is lowest at a charge of −1, by 0.66 and 0.98 eV in PBEsol. Its other charges were started only there, and on another site its levels may differ. Of the five sites that O has, only three were calculated.", "VASP then ran DD-RSH-CAM on five of the defect's structures and on the perfect cell, with the atoms held. Those are the states that were stable in r²SCAN or might become so, and the hybrid hasn't tested any other charge. The valence-band top is the perfect cell's highest level, moved by r²SCAN's step from its k-point to the true top, and the gap of 5.2 eV is DD-RSH-CAM's by our DFT code. These values leave out spin–orbit coupling, which hardly changes the ground state's gap. DD-RSH-CAM's share of exact exchange falls from 100% at short range to 25% at long range, which is the inverse of the crystal's electronic permittivity, and is half way between at 0.3 Å.", "As the Fermi level rises through the gap, the defect's charge goes from +2 to +1, then 0, then −1. (+2/+1) lies 1.78 eV above the valence-band top and 3.41 eV below the conduction-band bottom. (+1/0) lies 2.31 eV above the valence-band top and 2.88 eV below the conduction-band bottom. (0/−1) lies 2.87 eV above the valence-band top and 2.32 eV below the conduction-band bottom.", "Counting from the valence-band top, the study from r²SCAN's energies, in HSE06's gap of 3.6 eV, has (+2/+1) at 0.79 eV; (+1/0) at 1.46 eV; (0/−1) at 1.87 eV. That puts (+2/+1) 2.78 eV, (+1/0) 2.11 eV and (0/−1) 1.70 eV below HSE06's conduction-band bottom.", "At a charge of −1, it has 2 Te at 1.95 to 2.02 Å and 1 Zn at 1.97 Å, where O had 2 Te at 1.92 to 2.29 Å and 1 Zn at 2.02 Å. At a charge of 0, with one unpaired electron and 79% of the atoms' spin on one N, it has 1 Zn at 1.99 Å and 2 Te at 2.02 to 2.27 Å, where O had 2 Te at 1.92 to 2.29 Å and 1 Zn at 2.02 Å. At a charge of +1, it has 1 O at 1.43 Å, 1 Zn at 2.03 Å and 1 Te at 2.10 Å, where O had 2 Te at 1.92 to 2.29 Å and 1 Zn at 2.02 Å (of which 1 Te is now 2.50 Å away), and lies 0.6 Å off the site, and one O atom has moved 0.8 Å towards the defect's site. At a charge of +2, with one unpaired electron and 65% of the atoms' spin on one N, it has 1 O at 1.34 Å and 1 Zn at 2.08 Å, where O had 2 Te at 1.92 to 2.29 Å and 1 Zn at 2.02 Å (of which 2 Te are now 2.18 to 2.73 Å away), and lies 0.7 Å off the site, and one O atom has moved 0.8 Å towards the defect's site.", "At a charge of +2, DD-RSH-CAM leaves a force of 1.2 eV/Å, net of any in the perfect cell, on an atom, so that state might gain up to some tenths of an eV by relaxing."]}, "run_times": {"this_property": ["Our DFT code, r²SCAN DFPT permittivity and Born charges with their ground state (22 atoms, 48 k-points, further k-points of its own for the field's response): 41 s on 16 vCPUs (AMD EPYC).", "Our DFT code, RPA@r²SCAN dielectric matrix at one q-point with its ground state (22 atoms, 4 k-points, 1,308 empty bands, 150 eV screening cutoff): 50 s on 16 vCPUs (AMD EPYC).", "Our DFT code, DD-RSH-CAM single point (22 atoms, 36 k-points): 2.1 min on 16 vCPUs (AMD EPYC).", "Our DFT code, DD-RSH-CAM's screened stand-in single point with band energies (22 atoms, 36 k-points, bands at 2 k-points): 2.7 min on 16 vCPUs (AMD EPYC).", "Our DFT code, r²SCAN single point (22 atoms, 36 k-points): 19 s on 4 vCPUs (AMD EPYC).", "Our DFT code, HSE06 single point with band energies (22 atoms, 36 k-points, bands at 2 k-points): 2.7 min on 16 vCPUs (AMD EPYC).", "Our DFT code, r²SCAN single point with band energies (22 atoms, 64 k-points, bands at 4 k-points): 25 s on 4 vCPUs (AMD EPYC).", "Our DFT code, r²SCAN DFPT Γ-point phonons, permittivity and Born charges with their ground state (22 atoms, 48 k-points, further k-points of its own for the field's response): 2.1 min on 16 vCPUs (AMD EPYC).", "pydefect, finite-size charge corrections, 21 runs: 2 to 4 s each on 4 vCPUs, summing to 58 s.", "Its runs, timed or not, include those on the perfect crystal, and the semilocal search for the defect's structures."]}}